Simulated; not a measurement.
{"formula": "NbIrGe", "space_group": "Pnma", "property": "surface energy and work function", "of": {"face": "(0 0 1)", "termination": "Nb, with Ge at 0.40 Å beneath it as cut"}, "method": {"name": "r²SCAN on a slab", "program": "dft", "known_error": "In our r²SCAN tests, work functions were 0.2 eV too low on average and up to 0.7 (37 faces of 16 crystals), and five elements' mean surface energies within 21% of measurement; compounds' are untested."}, "notes": ["The surface stress is rough: in our test on one face of a metal, it went from 0.8 to 1.9 N/m with the mesh and the thickness.", "The cut breaks 23.8 Nb–Ir (2.95 Å), 15.9 Nb–Ge (2.81 Å), 7.9 Ir–Ge (2.45 Å) and 7.9 Nb–Nb (3.42 Å) bonds per nm², for the two new faces together.", "The slab is bare and stoichiometric. A learned potential (PET-OMat) chose its cut and starting positions, from which r²SCAN relaxed it. A reconstruction may have been missed, and no other thickness was tried.", "The values leave out spin–orbit coupling.", "The remaining notes are on the crystal's structure and ground state.", "A real form can lie above another if it is made at high pressure or temperature. DFT can also misrank two forms, as r²SCAN puts rutile above anatase, and hcp Co above bcc."], "values": {"surface_energy_J_per_m2": 2.52, "work_function_eV": 4.5, "tensile_surface_stress_averaged_over_directions_N_per_m": 4.7, "outer_atoms_move_out_from_slab_middle_A": {"Nb": -0.25}}, "structure": {"cell": {"a": 6.491, "b": 3.887, "c": 7.41}, "sites": [["Nb", "4c", 0.0255, 0.25, 0.1776], ["Ir", "4c", 0.1434, 0.25, 0.5623], ["Ge", "4c", 0.2608, 0.25, 0.8767]], "relaxed_in": "r²SCAN", "starting_structure": "a measured one from the Crystallography Open Database", "slab": {"atoms": 24, "thickness_A": 14.8, "surface_cell": {"a": 3.89, "b": 6.49, "gamma": 90.0}}}, "ground_state": {"method": "r²SCAN", "program": "dft", "energy_above_hull_meV_per_atom": 138, "magnetic_order": "none"}, "notes_on_the_results": {"notes": ["The remaining notes are on the crystal's structure and ground state.", "The crystal lies 138 meV per atom above another structure of this formula, one from Alexandria in space group F-43m."]}, "run_times": {"this_property": ["The learned potential PET-OMat, first guess at the structure, which DFT may not use (12 atoms): 11 s on 4 vCPUs (Intel Xeon).", "The learned potential PET-OMat, screening and relaxations of candidate slabs, 3 runs (at most 112 atoms): from 70 s (1 face) to 5.3 min (13 faces) on 16 vCPUs (AMD EPYC), summing to 7.7 min.", "r²SCAN relaxation in a fixed cell, 3 runs (cell with vacuum): from 54 s (24 atoms, 60 k-points, 7 steps) to 2.2 min (60 atoms, 20 k-points, 7 steps) on 16 vCPUs (AMD EPYC), summing to 5.4 min.", "r²SCAN single point, 6 runs: from 20 s (12 atoms, 1,134 k-points) to 1.8 min (60 atoms, 48 k-points, cell with vacuum) on 16 vCPUs (AMD EPYC), summing to 5.0 min.", "Together these used 4.8 vCPU-hours.", "These runs were for 3 cuts of its faces together."]}}